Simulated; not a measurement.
{"formula": "CsCdBr3", "space_group": "Pm-3m", "property": "refractive index and optical absorption", "method": {"name": "r²SCAN+rVV10 by independent particles, moved to HSE06's gap, without excitons, local fields, phonons or spin–orbit coupling", "program": "dft", "known_error": "In our tests on 54 crystals with direct gaps over 1.2 eV, it missed the refractive index measured below the gap by 3% on average, while Abbe numbers were about a quarter too high, and absorption near the edge was often only half the measured."}, "notes": ["The onsets share the error of HSE06's gap. In our tests on 31 oxides and halides of Zn, Cd, Ga, In, Ge, Sn or Sb, HSE06's gap was nearly always narrower than the measured one, by 0.55 eV on average.", "The remaining notes are on the crystal's structure and ground state.", "A real form can lie above another if it is made at high pressure or temperature. DFT can also misrank two forms, as r²SCAN puts rutile above anatase, and hcp Co above bcc.", "The gap of a halide in r²SCAN+rVV10 is typically 25 to 35% too narrow, by our tests."], "caution": "Some of these results are doubtful; see the notes after them.", "structure": {"cell": {"a": 5.494}, "sites": [["Cs", "1a", 0, 0, 0], ["Cd", "1b", 0.5, 0.5, 0.5], ["Br", "3c", 0, 0.5, 0.5]], "relaxed_in": "r²SCAN+rVV10", "starting_structure": "a calculated one from the Materials Project"}, "values": {"refractive_index_at_long_wavelengths": 1.93, "electronic_permittivity": 3.73, "refractive_index_at_589_nm": 2.02, "abbe_number": null, "onset_of_direct_absorption_at_1_per_μm_eV": 2.45, "onset_above_band_gap_eV": 0.51, "onset_of_direct_absorption_at_10_per_μm_eV": 4.79, "direct_absorption_at_589_nm_per_μm": 0, "efficiency_of_an_ideal_solar_cell_0.5_μm_thick_by_direct_absorption_percent": 9.9}, "measured": ["Measured on CsCdBr3 (hexagonal, P63/mmc): refractive index 1.76 (at 1000 nm).", "Measured on CsCdBr3 (P63/mmc): refractive index 1.76 (at 1000 nm, quoted in a review table)."], "ground_state": {"method": "r²SCAN+rVV10", "program": "dft", "energy_above_hull_meV_per_atom": 18, "magnetic_order": "none"}, "notes_on_the_results": {"notes": ["Every transition is moved up by 0.56 eV, which makes the least direct gap 2.42 eV, as in HSE06. The band gap in HSE06 is 1.94 eV, and without phonons nothing is absorbed between the two.", "The transition across r²SCAN+rVV10's least direct gap, at Γ, is allowed: its Kane energy 2|p|²/m is 4.51 eV, as a mean over polarisations. That is summed over the 3 transitions within about 0.03 eV of the lowest.", "Up to 9 eV, the mean ε₂, smoothed by 0.1 eV, has peaks of 3.1 at 6.2 eV and 4.9 at 8.2 eV.", "The index rises by 0.1207 from 656 to 486 nm, for an Abbe number of 8.5, which doesn't count, since the crystal absorbs at or near those wavelengths.", "Sunlight (AM1.5G) offers 16.0 mA/cm² above the band gap of 1.94 eV, of which a film 500 nm thick on a mirror, with no reflection at its front, absorbs 6.7 by direct transitions. With only the radiative loss of a perfect absorber with that gap, a film's efficiency would be 9.9%. With so indirect a gap a real film also absorbs with a phonon's help, as silicon does, and could be far more efficient.", "Spin–orbit coupling, which is left out, narrows the least direct gap by 0.20 eV, and may move the onsets by as much.", "The remaining notes are on the crystal's structure and ground state.", "The crystal lies 18 meV per atom above another structure of this formula, one from the Materials Project in space group P6_3/mmc."]}, "run_times": {"this_property": ["HSE06 single point with band energies (5 atoms, 5×5×5 k-mesh, bands at 2 k-points): 15 s on 16 vCPUs (AMD EPYC).", "r²SCAN+rVV10 single point with independent-particle optics, 2 runs (5 atoms, 5×5×5 k-mesh): 9 s (1 k-point for the optics, 11 empty bands) and 23 s (30 empty bands, k·p interpolation between the k-points) on 4 vCPUs (AMD EPYC).", "Together these used 6.1 vCPU-minutes."]}}